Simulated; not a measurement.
{"formula": "C17H12Cl2N2O2S2", "space_group": "P-1", "property": "Bader charges", "method": {"name": "r²SCAN+rVV10, with Bader's analysis of the density", "program": "our DFT code", "known_error": "In our tests on over 100 crystals, our DFT code's and VASP's mean charges of an element differed by 0.01 e in the median, and by about 0.3 e at most, in perchlorates, where our DFT code's match a calculation with all the electrons."}, "notes": ["Sites are numbered by element in the order of the structure's list, and are given only where an element's atoms differ by 0.05 e or more.", "A Bader charge is not an oxidation state: in a salt it's usually smaller, and in an alloy it also counts how the atoms share the space.", "Our own script averages the atoms' charges, and gives any maximum of the density on a bond between two like atoms of a non-metal or metalloid to those atoms.", "The remaining notes are on the crystal's structure and ground state.", "In a crystal of molecules, the gap in r²SCAN+rVV10 was typically 35 to 45% narrower than by G₀W₀ in our tests."], "structure": {"cell": {"a": 8.907, "b": 9.792, "c": 10.924, "alpha": 103.48, "beta": 111.48, "gamma": 99.26}, "sites": [["C", "2i", 0.0169, 0.2223, 0.1054], ["C", "2i", 0.0253, 0.6034, 0.7257], ["C", "2i", 0.0635, 0.3633, 0.195], ["C", "2i", 0.1153, 0.8834, 0.9052], ["C", "2i", 0.1561, 0.7071, 0.7323], ["C", "2i", 0.1773, 0.9472, 0.4213], ["C", "2i", 0.2021, 0.8493, 0.8232], ["C", "2i", 0.2209, 0.1087, 0.4395], ["C", "2i", 0.2819, 0.4452, 0.9574], ["C", "2i", 0.3065, 0.1962, 0.8824], ["C", "2i", 0.3227, 0.5781, 0.0579], ["C", "2i", 0.3452, 0.3323, 0.9947], ["C", "2i", 0.3402, 0.9604, 0.8334], ["C", "2i", 0.3623, 0.9841, 0.2862], ["C", "2i", 0.4268, 0.5996, 0.1955], ["C", "2i", 0.4462, 0.3506, 0.133], ["C", "2i", 0.4866, 0.4852, 0.2312], ["H", "2i", 0.0827, 0.1963, 0.041], ["H", "2i", 0.0488, 0.907, 0.4075], ["H", "2i", 0.1191, 0.1378, 0.367], ["H", "2i", 0.1646, 0.4469, 0.2021], ["H", "2i", 0.1536, 0.9913, 0.9789], ["H", "2i", 0.2044, 0.4273, 0.8493], ["H", "2i", 0.2226, 0.6791, 0.669], ["H", "2i", 0.2508, 0.1734, 0.5453], ["H", "2i", 0.2643, 0.9214, 0.5075], ["H", "2i", 0.2775, 0.668, 0.0303], ["H", "2i", 0.4606, 0.7042, 0.2735], ["H", "2i", 0.4928, 0.2627, 0.1635], ["O", "2i", 0.2217, 0.1729, 0.7606], ["O", "2i", 0.3779, 0.0954, 0.931], ["N", "2i", 0.4271, 0.9344, 0.764], ["N", "2i", 0.4464, 0.9495, 0.214], ["S", "2i", 0.1894, 0.8519, 0.263], ["S", "2i", 0.4059, 0.1553, 0.4063], ["Cl", "2i", 0.0285, 0.5752, 0.381], ["Cl", "2i", 0.3836, 0.488, 0.5973]], "relaxed_in": "r²SCAN+rVV10", "starting_structure": "a measured one from the Crystallography Open Database"}, "values": {"mean_charges_e": {"C": 0.18, "H": 0.09, "O": -1.2, "N": -0.82, "S": 0.17, "Cl": -0.24}, "charges_of_unlike_sites_e": {"C1": -0.02, "C2": 0.03, "C3": 0.01, "C4": -0.02, "C5": 0.01, "C6": -0.09, "C7": 0.01, "C8": -0.08, "C9": -0.02, "C10": 1.59, "C11": -0.02, "C12": -0.02, "C13": 1.23, "C14": 0.4, "C15": 0.0, "C16": 0.01, "C17": 0.04, "H1": 0.06, "H2": 0.1, "H3": 0.06, "H4": 0.09, "H5": 0.07, "H6": 0.1, "H7": 0.12, "H8": 0.1, "H9": 0.08, "H10": 0.09, "H11": 0.1, "H12": 0.13, "O1": -1.23, "O2": -1.16}, "mean_basin_volumes_Å3": {"C": 9.9, "H": 6.0, "O": 15.3, "N": 13.9, "S": 26.5, "Cl": 29.1}}, "ground_state": {"method": "r²SCAN+rVV10", "program": "our DFT code", "energy_above_hull_meV_per_atom": 325, "magnetic_order": "none"}, "run_times": {"this_property": ["Our DFT code, r²SCAN+rVV10 single point with Bader charges (74 atoms, 48 k-points): 39 s on 16 vCPUs (Intel Xeon)."]}}